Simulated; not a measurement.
{"formula": "LiZnPS4", "space_group": "I-4", "property": "phonon spectrum", "method": {"name": "harmonic phonons by finite displacements in r²SCAN", "program": "The DFT code for the forces and phonopy 4.13 for the interpolation, with our own scripts for the force constants and sums", "known_error": "In our tests of r²SCAN on insulators without moments, the highest optical frequency at Γ, without any longitudinal shift, was typically 1.3% from the measured one (91 crystals) and the entropy at 298 K 1.2% (62), with nine in ten within about 6 and 4%, but one soft polar mode was 30% too low."}, "notes": ["The force constants are from frozen waves at 4 distinct wavevectors, on a superlattice that is at least 11 Å across.", "The LO–TO splitting is from Born charges and ε∞ found by perturbation theory with r²SCAN.", "The optical frequencies at Γ are without the shift of the longitudinal modes.", "The sums over the modes are given whether or not the crystal survives to each temperature, and leave out anharmonicity and thermal expansion.", "An instability between the calculated wavevectors could be missed, as could a weak one to a uniform strain.", "The Debye temperature is that of a Debye spectrum with the same mean frequency, and can lie far from the usual one, which rests on the sound waves.", "The dispersion's lines are in the reciprocal axes of the conventional cell, and run from Γ up to the wave that doubles the primitive cell. A point with * is interpolated, which is least sure for the lowest branches, and can make a real mode imaginary. At ζ = 0 the longitudinal modes have their shift for that direction.", "Wavevectors q are in the reciprocal axes of the conventional cell.", "The remaining notes are on the crystal's structure and ground state.", "The gap in r²SCAN is typically 20 to 30% too narrow, by our tests."], "values": {"has_imaginary_modes": false, "highest_frequency_cm-1": 585, "optical_frequencies_at_gamma_cm-1": [87, 87, 127, 180, 180, 181, 244, 255, 278, 312, 312, 356, 384, 384, 420, 504, 548, 548], "highest_longitudinal_frequency_at_gamma_cm-1": 585, "frequencies_at_zone_boundary_cm-1": {"q = (1/2, 0, 1/2)": [45, 69, 85, 96, 106, 138, 151, 172, 182, 245, 259, 283, 304, 316, 346, 389, 395, 425, 517, 558, 579], "q = (1/2, 1/2, 0)": [72, 74, 85, 92, 109, 125, 151, 153, 187, 251, 274, 285, 294, 334, 353, 373, 388, 427, 524, 558, 579], "q = (0, 0, 1)": [75, 75, 88, 94, 94, 149, 156, 166, 166, 235, 266, 307, 307, 318, 324, 395, 395, 425, 539, 570, 570]}, "dispersion_cm-1": {"(ζ, 0, 0)": {"ζ = 0": [0, 0, 0, 87, 93, 127, 180, 181, 185, 244, 255, 278, 312, 316, 356, 384, 406, 420, 504, 548, 585], "ζ = 1/4*": [36, 43, 58, 85, 101, 129, 162, 178, 182, 247, 258, 281, 310, 312, 350, 387, 402, 423, 508, 551, 583], "ζ = 1/2*": [62, 76, 77, 90, 106, 130, 149, 173, 181, 246, 259, 284, 307, 317, 341, 389, 397, 425, 519, 558, 579], "ζ = 3/4*": [76, 77, 90, 91, 96, 135, 152, 168, 181, 239, 265, 289, 307, 320, 335, 391, 396, 424, 532, 566, 574], "ζ = 1": [75, 75, 88, 94, 94, 149, 156, 166, 166, 235, 266, 307, 307, 318, 324, 395, 395, 425, 539, 570, 570]}, "(ζ, ζ, 0)": {"ζ = 0": [0, 0, 0, 87, 93, 127, 180, 181, 185, 244, 255, 278, 312, 316, 356, 384, 406, 420, 504, 548, 585], "ζ = 1/8*": [29, 31, 42, 88, 95, 127, 172, 175, 186, 247, 257, 278, 309, 316, 356, 384, 404, 422, 506, 550, 583], "ζ = 1/4*": [53, 57, 72, 91, 104, 128, 155, 164, 184, 251, 264, 283, 299, 320, 354, 383, 398, 425, 513, 556, 579], "ζ = 3/8*": [67, 72, 83, 94, 109, 126, 149, 156, 185, 252, 270, 288, 291, 329, 352, 379, 391, 427, 521, 558, 578], "ζ = 1/2": [72, 74, 85, 92, 109, 125, 151, 153, 187, 251, 274, 285, 294, 334, 353, 373, 388, 427, 524, 558, 579]}, "(0, 0, ζ)": {"ζ = 0": [0, 0, 0, 87, 87, 135, 180, 180, 181, 255, 255, 297, 312, 312, 359, 384, 384, 420, 540, 548, 548], "ζ = 1/4*": [31, 31, 44, 87, 87, 131, 177, 177, 179, 253, 257, 298, 312, 312, 356, 386, 386, 421, 540, 551, 551], "ζ = 1/2*": [56, 56, 79, 89, 89, 125, 171, 171, 174, 246, 261, 300, 310, 310, 347, 390, 390, 423, 540, 559, 559], "ζ = 3/4*": [71, 71, 91, 93, 93, 133, 166, 167, 167, 239, 265, 308, 308, 308, 335, 394, 394, 424, 539, 567, 567], "ζ = 1": [75, 75, 88, 94, 94, 149, 156, 166, 166, 235, 266, 307, 307, 318, 324, 395, 395, 425, 539, 570, 570]}}, "density_of_states": {"bin_width_cm-1": 40, "percent_of_modes": [1, 10, 13, 10, 9, 0, 9, 12, 7, 9, 5, 0, 2, 5, 7]}, "mean_frequency_cm-1": 270, "mean_frequency_by_element_cm-1": {"Li": 322, "Zn": 142, "P": 411, "S": 253}, "debye_temperature_of_the_mean_frequency_K": 517, "widest_gap_cm-1": 77, "branch_groups": [{"branches": 5, "range_cm-1": [0, 111], "kinetic_energy_percent": {"S": 59, "Zn": 32}}, {"branches": 4, "range_cm-1": [120, 195], "kinetic_energy_percent": {"S": 62, "Zn": 21}}, {"branches": 6, "range_cm-1": [235, 359], "kinetic_energy_percent": {"S": 64, "Li": 21}}, {"branches": 2, "range_cm-1": [370, 406], "kinetic_energy_percent": {"Li": 62, "S": 37}}, {"branches": 1, "range_cm-1": [420, 427], "kinetic_energy_percent": {"S": 91}}, {"branches": 1, "range_cm-1": [504, 540], "kinetic_energy_percent": {"P": 59, "S": 40}}, {"branches": 2, "range_cm-1": [548, 585], "kinetic_energy_percent": {"P": 64, "S": 35}}], "zero_point_energy_meV_per_atom": 50.2, "vibrational_free_energy_meV_per_atom": {"50 K": 50, "100 K": 47, "200 K": 33, "298 K": 11, "600 K": -98, "1000 K": -299}, "vibrational_entropy_J_per_K_mol_atoms": {"50 K": 2.7, "100 K": 8.1, "200 K": 18.1, "298 K": 25.9, "600 K": 41.8, "1000 K": 54.2}, "isochoric_heat_capacity_J_per_K_mol_atoms": {"50 K": 5.1, "100 K": 10.8, "200 K": 18.0, "298 K": 21.1, "600 K": 23.8, "1000 K": 24.5}, "isochoric_specific_heat_at_298_K_J_per_g_K": 0.637, "mean_on_site_force_constant_N_per_m": {"Li": 46, "Zn": 107, "P": 375, "S": 162}, "rms_displacement_along_one_axis_at_298_K_Å": {"Li": 0.152, "Zn": 0.12, "P": 0.099, "S": 0.12}, "rms_displacement_along_one_axis_at_0_K_Å": {"Li": 0.095, "Zn": 0.05, "P": 0.048, "S": 0.057}, "rms_displacement_by_axis_at_298_K_Å": {"Li": {"c": 0.176, "perpendicular to c": 0.138}, "Zn": {"c": 0.126, "perpendicular to c": 0.116}, "P": {"c": 0.099, "perpendicular to c": 0.099}, "S": {"c": 0.133, "perpendicular to c": 0.113}}}, "structure": {"cell": {"a": 5.772, "c": 8.973}, "sites": [["Li", "2a", 0, 0, 0], ["Zn", "2b", 0, 0, 0.5], ["P", "2c", 0, 0.5, 0.25], ["S", "8g", 0.2095, 0.2764, 0.3659]], "relaxed_in": "r²SCAN", "starting_structure": "a measured one from the Crystallography Open Database"}, "ground_state": {"method": "r²SCAN", "program": "dft", "energy_above_hull_meV_per_atom": 0, "magnetic_order": "none"}, "notes_on_the_results": {"notes": ["The zone's boundary is listed only where a wave doubles the cell. The softest mode there has 49% of its kinetic energy on S and 38% on Zn."]}, "run_times": {"this_property": ["r²SCAN single point, 51 runs: from 12 s (7 atoms, 128 k-points) to 30 s (14 atoms, 64 k-points) on 4 vCPUs (AMD EPYC), summing to 21 min.", "r²SCAN DFPT permittivity and Born charges with their ground state (7 atoms, 4×4×4 k-mesh, further k-points of its own for the field's response): 20 s on 4 vCPUs (AMD EPYC).", "phonopy, phonon spectrum and thermal properties from given force constants (7 atoms): 3 s on 4 vCPUs (AMD EPYC).", "phonopy, phonon density of states from given force constants (7 atoms): 2 s on 4 vCPUs (AMD EPYC).", "phonopy, phonon dispersion from given force constants (7 atoms): 1 s on 4 vCPUs (AMD EPYC).", "Together these used 85 vCPU-minutes."]}}